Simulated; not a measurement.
{"formula": "C8H11FeO5", "space_group": "P2_1/m", "property": "refractive index and optical absorption", "method": {"name": "r²SCAN+rVV10 by independent particles, moved to HSE06's gap, without excitons, local fields, phonons or spin–orbit coupling", "program": "dft", "known_error": "We have no test on magnets, and in our tests on 54 other crystals with direct gaps over 1.2 eV, it missed the refractive index measured below the gap by 3% on average."}, "notes": ["The onsets share the error of HSE06's gap. In our tests on 44 magnetic insulators of 3d metals, HSE06 missed the measured gap, mostly an edge of absorption, by 0.7 eV on average, and was usually too wide.", "Coordinates of k are in the reciprocal axes of the conventional cell.", "The remaining notes are on the crystal's structure and ground state.", "Without a U, the gap in r²SCAN+rVV10 of a compound with moments on an open d shell can be several times too narrow.", "r²SCAN+rVV10 can choose the wrong magnetic order, or give one to a crystal that really has none."], "caution": "Some of these results are doubtful; see the notes after them.", "structure": {"cell": {"a": 7.713, "b": 6.885, "c": 8.499, "beta": 107.2}, "sites": [["Fe", "2a", 0, 0, 0], ["H", "2e", 0.1698, 0.25, 0.1923], ["H", "2e", 0.4381, 0.25, 0.0583], ["H", "2e", 0.5813, 0.25, 0.5515], ["H", "4f", 0.1499, 0.5622, 0.6033], ["H", "4f", 0.2853, 0.0625, 0.503], ["H", "4f", 0.4283, 0.0619, 0.8083], ["H", "4f", 0.4345, 0.0585, 0.2928], ["C", "2e", 0.5629, 0.25, 0.1626], ["C", "2e", 0.713, 0.25, 0.5246], ["C", "2e", 0.7165, 0.25, 0.0845], ["C", "2e", 0.8484, 0.25, 0.6953], ["C", "4f", 0.28, 0.5672, 0.5755], ["C", "4f", 0.436, 0.5665, 0.7355], ["O", "2e", 0.1169, 0.25, 0.0742], ["O", "4f", 0.1024, 0.5877, 0.2371], ["O", "4f", 0.227, 0.5873, 0.9485]], "relaxed_in": "r²SCAN+rVV10", "starting_structure": "a measured one from the Crystallography Open Database"}, "values": {"refractive_index_at_long_wavelengths": 1.67, "electronic_permittivity": 2.78, "refractive_index_at_589_nm": 1.7, "refractive_index_at_589_nm_by_polarisation": {"at 51° from a": 1.64, "at 34° from c": 1.65, "along b": 1.79}, "birefringence_at_long_wavelengths": 0.128, "birefringence_at_589_nm": 0.15, "abbe_number": 30, "onset_of_direct_absorption_at_1_per_μm_eV": 3.65, "onset_above_band_gap_eV": 0.02, "onset_of_direct_absorption_at_10_per_μm_eV": 3.91, "direct_absorption_at_589_nm_per_μm": 0, "efficiency_of_an_ideal_solar_cell_0.5_μm_thick_by_direct_absorption_percent": 0.7}, "ground_state": {"method": "r²SCAN+rVV10", "program": "dft", "energy_above_hull_meV_per_atom": 104, "magnetic_order": "antiferromagnetic"}, "notes_on_the_results": {"notes": ["Every transition is moved up by 1.95 eV, which makes the least direct gap 3.65 eV, as in HSE06. That is also its band gap, to within 0.02 eV.", "The transition across r²SCAN+rVV10's least direct gap, at the zone-boundary point k = (0, 0.5, 0.5), is weak: its Kane energy 2|p|²/m is 0.01 eV, as a mean over polarisations. No transition at that point up to 3.0 eV higher has a mean Kane energy of 1 eV.", "Some polarisation reaches 1 per μm at 3.65 eV, and at 4.71 eV all of them do, a spread of 1.05 eV. The first polarisation lies along b and the last at 45° from c, 90° apart. In between, the strongest absorption falls back to 0.36 per μm, at 4.48 eV.", "Up to 11 eV, the mean ε₂, smoothed, has 6 peaks, of which the lowest in energy and the most prominent are 0.78 at 4.0 eV, 1.2 at 5.6 eV, 1.2 at 6.5 eV and 2.1 at 9.2 eV.", "The shift exceeds the gap that it corrects, so the strength of the absorption near the edge is uncertain. Where that absorption is strong, the index is uncertain too, even at long wavelengths. In a magnet one shift for all transitions is crude, and those within an ion's own shell, which colour many such crystals, are missing. Local fields would lower the index and the absorption most for light polarised perpendicular to its layers. In our tests on four layered semiconductors, that index less the one within the layers was 0.2 to 0.6 too high, so a large birefringence may be half the real one, and a small one many times too small or of the wrong sign."]}, "run_times": {"this_property": ["HSE06 single point with band energies (50 atoms, 3×3×3 k-mesh, bands at 7 k-points, spin-polarised): 97 s on 16 vCPUs (AMD EPYC).", "r²SCAN+rVV10 single point with independent-particle optics, 2 runs (50 atoms, 96 k-points, spin-polarised): 84 s (1 k-point for the optics, 73 empty bands) and 34 min (122 empty bands) on 16 vCPUs (AMD EPYC).", "Together these used 9.7 vCPU-hours."]}}